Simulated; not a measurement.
{"formula": "Ba2MgZn4Si3", "space_group": "P-4m2", "property": "plasma frequency and Fermi velocity", "method": {"name": "r²SCAN", "program": "The DFT code and BoltzTraP2 26.3.1", "known_error": "In our tests on 28 metals, its plasma frequencies missed the measured ones by 13% in the median and were mostly too high, most of all in the magnets Fe and FeSn, at 1.7 and 2.6 times the measured."}, "notes": ["BoltzTraP2 interpolated the bands from 4158 irreducible k-points. The sums over the Fermi surface are at 300 K, without spin–orbit coupling. The plasma frequency is Drude's, unscreened. All electrons are taken to have one mean free path λ, which isn't calculated. Correlations that make electrons heavier are left out."], "structure": {"cell": {"a": 4.417, "c": 10.948}, "sites": [["Ba", "2g", 0, 0.5, 0.2654], ["Mg", "1a", 0, 0, 0], ["Zn", "1c", 0.5, 0.5, 0.5], ["Zn", "1d", 0, 0, 0.5], ["Zn", "2g", 0, 0.5, 0.8588], ["Si", "1b", 0.5, 0.5, 0], ["Si", "2g", 0, 0.5, 0.625]], "relaxed_in": "r²SCAN", "starting_structure": "a calculated one from the Alexandria database"}, "values": {"plasma_frequency_eV": 3.27, "rms_fermi_velocity_1e5_m_per_s": 5.68, "resistivity_times_mean_free_path_1e-16_ohm_m2": 28.1, "lowest_plasma_frequency_eV": 1.88, "highest_plasma_frequency_eV": 3.77, "resistivity_times_mean_free_path_along_best_axis_1e-16_ohm_m2": 21.5, "resistivity_times_mean_free_path_along_worst_axis_1e-16_ohm_m2": 74.0}, "ground_state": {"method": "r²SCAN", "program": "dft", "energy_above_hull_meV_per_atom": 72, "magnetic_order": "none"}, "notes_on_the_results": {"notes": ["The plasma frequency is 3.77 eV in the ab plane and 1.88 along c, with a root mean square of 3.27. On their own k-mesh, these sums have 0.27 states per eV and atom at the Fermi level.", "The resistivity times λ is 21.5 × 10⁻¹⁶ Ω m² in the ab plane and 74.0 along c, with a harmonic mean of 28.1."]}, "run_times": {"this_property": ["r²SCAN single point with band energies (10 atoms, 200 k-points, bands at 50 k-points): 21 s on 4 vCPUs (AMD EPYC).", "r²SCAN single point with band energies, 11 runs (10 atoms, 200 k-points): from 12 s (bands at 105 k-points) to 63 s (bands at 2,079 k-points) on 16 vCPUs (AMD EPYC), summing to 5.9 min.", "BoltzTraP2, band interpolation and Boltzmann transport, 5 runs (10 atoms): from 5 s (5 bands, 105 irreducible k-points) to 26 s (5 bands, 1,560 irreducible k-points) on 4 vCPUs, summing to 54 s.", "BoltzTraP2, band interpolation and Boltzmann transport (10 atoms, 5 bands, 4,158 irreducible k-points): 88 s on 32 vCPUs (AMD EPYC).", "Together these used 2.4 vCPU-hours."]}}